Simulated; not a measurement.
{"formula": "Ti3O5(SeO3)", "space_group": "P1", "property": "Bader charges", "method": {"name": "r²SCAN, with Bader's analysis of the density", "program": "our DFT code", "known_error": "In our tests on over 100 crystals, our DFT code's and VASP's mean charges of an element differed by 0.01 e in the median, and by about 0.3 e at most, in perchlorates, where our DFT code's match a calculation with all the electrons."}, "notes": ["Sites are numbered by element in the order of the structure's list, and are given only where an element's atoms differ by 0.05 e or more.", "A Bader charge is not an oxidation state: in a salt it's usually smaller, and in an alloy it also counts how the atoms share the space.", "Our own script averages the atoms' charges, and gives any maximum of the density on a bond between two like atoms of a non-metal or metalloid to those atoms.", "The remaining notes are on the crystal's structure and ground state.", "The gap in r²SCAN is typically 20 to 30% too narrow, by our tests."], "values": {"mean_charges_e": {"Ti": 2.33, "Se": 2.11, "O": -1.14}, "charges_of_unlike_sites_e": {"Ti1": 2.37, "Ti2": 2.3, "Ti3": 2.32, "O1": -1.11, "O2": -1.21, "O3": -1.1, "O4": -1.07, "O5": -1.18, "O6": -1.11, "O7": -1.1, "O8": -1.21}, "mean_basin_volumes_Å3": {"Ti": 7.5, "Se": 14.1, "O": 14.8}}, "structure": {"cell": {"a": 5.055, "b": 5.346, "c": 6.257, "alpha": 87.01, "beta": 80.25, "gamma": 69.23}, "sites": [["Ti", "1a", 0, 0, 0], ["Ti", "1a", 0.2084, 0.9429, 0.5255], ["Ti", "1a", 0.452, 0.3411, 0.7239], ["Se", "1a", 0.8209, 0.532, 0.2254], ["O", "1a", 0.0969, 0.9115, 0.2733], ["O", "1a", 0.2359, 0.7142, 0.7924], ["O", "1a", 0.2536, 0.195, 0.9214], ["O", "1a", 0.3489, 0.2095, 0.4984], ["O", "1a", 0.5695, 0.6207, 0.4602], ["O", "1a", 0.687, 0.3396, 0.0953], ["O", "1a", 0.7236, 0.8082, 0.0728], ["O", "1a", 0.8413, 0.1276, 0.7046]], "relaxed_in": "r²SCAN", "starting_structure": "a calculated one from the Alexandria database"}, "ground_state": {"method": "r²SCAN", "program": "our DFT code", "energy_above_hull_meV_per_atom": 102, "magnetic_order": "none"}, "run_times": {"this_property": ["Our DFT code, r²SCAN single point with Bader charges (12 atoms, 252 k-points): 16 s on 16 vCPUs (AMD EPYC)."]}}